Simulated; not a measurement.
{"formula": "Cs2RbUBr8", "space_group": "P2/m", "property": "magnetic ground state among collinear orders", "method": {"name": "r²SCAN+rVV10", "program": "dft", "known_error": "On compounds of Ce, Yb and the actinides in our tests, it told rightly whether a magnet has a net moment or is an antiferromagnet in 29 of 41, and gave moments to 30 of 43 that have no magnetic order. Its competing phases and elements may have used any of our builds. Put on one zero, their energies agreed within 0.13 meV per atom in nine of ten, but about one magnetic run in fifty ended in another state."}, "notes": ["The moments are spins alone, and a site's is that within a sphere whose radius is about 0.4 of its atom's shortest bond.", "A label such as Br2 counts that element's sites, in the structure's order.", "The values with spin–orbit coupling rest on a further run, with no atom moved and the spins started along c. All the others leave it out. A small change in an actinide's spin doesn't show that the coupling matters little.", "A partly filled 5f shell has several states in r²SCAN, and a calculation can end in one that is up to 0.1 eV per atom above the lowest, with another gap and another ranking of the magnetic orders.", "The moments on uranium are the spins alone, without the orbital moment, which opposes the spin and is usually as large or larger. The real moments on uranium, and their order, may be quite different, or they may vanish.", "r²SCAN puts the filled 5f levels of uranium too high and the empty ones too low, so the real gap may be much wider than r²SCAN's, as it was by 1.5 to 2 eV in our tests of three dioxides.", "With spin–orbit coupling a gap in r²SCAN+rVV10 is usually too narrow, so it needn't be nearer the real one than the gap without."], "caution": "Some of these results are doubtful; see the notes after them.", "values": {"magnetic_order": "ferromagnetic", "kind_of_order_is_decided_in_this_method": false, "net_moment_μB_per_formula_unit": 1.0, "magnetisation_T": 0.023, "site_moments_μB": {"U": 1.23, "Br2": -0.04, "Br3": -0.05}, "with_spin_orbit": {"sizes_of_spin_moments_μB": {"U": 1.12}, "net_spin_moment_μB_per_formula_unit": 0.94}, "without_it_on_the_same_k_points": {"sizes_of_spin_moments_μB": {"U": 1.23}, "net_spin_moment_μB_per_formula_unit": 1.0}, "list_of_orders": [{"order": "parallel spins", "energy_meV_per_magnetic_atom": 0}, {"order": "spins opposed in none of the U–U pairs at 6.11 Å, none at 8.12 Å and all at 10.66 Å", "energy_meV_per_magnetic_atom": 0.0}, {"order": "spins opposed in none of the U–U pairs at 6.11 Å, all at 8.12 Å and none at 10.66 Å", "energy_meV_per_magnetic_atom": 0.0}, {"order": "spins opposed in none of the U–U pairs at 6.11 Å, all at 8.12 Å and all at 10.66 Å", "energy_meV_per_magnetic_atom": 0.1}, {"order": "spins opposed in all of the U–U pairs at 6.11 Å, none at 8.12 Å and none at 10.66 Å", "energy_meV_per_magnetic_atom": 0.4}]}, "structure": {"cell": {"a": 6.11, "b": 10.66, "c": 8.125, "beta": 107.36}, "sites": [["Cs", "2i", 0, 0.233, 0], ["Rb", "1g", 0.5, 0, 0.5], ["U", "1h", 0.5, 0.5, 0.5], ["Br", "2m", 0.1068, 0, 0.7477], ["Br", "2n", 0.072, 0.5, 0.2871], ["Br", "4o", 0.4111, 0.3143, 0.6983]], "relaxed_in": "r²SCAN+rVV10", "starting_structure": "a calculated one from the Alexandria database"}, "ground_state": {"method": "r²SCAN+rVV10", "program": "dft", "energy_above_hull_meV_per_atom": 100}, "notes_on_the_results": {"notes": ["By their coarse meshes of k-points, the list's energies can be several meV off.", "The lowest orders that were compared lie within 1 meV per magnetic atom of each other, so in this method the crystal would order only below about 10 K, if at all, unless other pairs of spins couple more strongly.", "The crystal's relaxation moved far from the starting structure.", "The crystal's strongest bonds, judged by their lengths, formed layers before its relaxation, and now form a three-dimensional network.", "The magnetic order is undecided, since the lowest states are too close to rank with confidence. One of them has opposed spins and no net moment, and the values are for another.", "This is the lowest state found from 13 collinear starts. The list's distances and energies, per U, are from rougher runs with fewer k-points, on the structure relaxed from parallel spins. With the full k-points, and relaxed only where that promised a gain, the best other state lies within 0.1 meV per U of it. The list leaves out further states, from +0.4 up."]}}